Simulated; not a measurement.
{"material": "amorphous SiO₂/largely crystalline HfO₂ with an oxide layer of 75% Nb and 25% Ga", "family": "dipole layers between amorphous silica and largely crystalline hafnia", "design": {"dopant": "Ga", "codopant": "Nb", "share": 75}, "added_cations_1e14_per_cm2": {"Ga": 1.81, "Nb": 5.44}, "method": "Learned potentials made this structure. NEP89 quenched the two films, and PET-MAD relaxed them, and then, with every mass set to 25 u, melted the middle of the stack at 5000 K, held it at 3200 K for 4.5 ps, cooled it to 1400 K in 9 ps and then to 100 K, and relaxed it. r²SCAN at 500 eV (PAW, Γ point, dipole correction) then relaxed it for up to 12 steps, towards 0.12 eV/Å. Atoms tagged 0 stayed where the potentials put them, and those tagged 2 moved as one body. The undoped stacks' and crystalline oxides' values were calculated beforehand in the DFT code, with the same PAW files. A threshold shift is the vacuum step of a blank, which is the same stack with a layer of HfO₂, less this stack's.", "check_against_measurements": "This method missed its check: for six elements, differences between mean shifts were 0.32 V off, where 0.25 was allowed and predicting no change gives 0.44. That supports a large change's direction, and not its size. The other quantities are unchecked. No measured shift was compared for Ga. No measured shift was compared for Nb.", "limits": "There is no silicon channel, gate metal or fixed charge, and the layer was put at the interface by hand. The potentials have no explicit long-range electrostatics. PET-MAD's energies favour large dipoles more than r²SCAN's do, so it probably exaggerates differences between layers. The slab's free faces can set its gap. The melt's height is fixed by an assumed volume for each oxide, which the added thickness mostly repeats.", "note": "This is one small glass. Its step scatters from glass to glass by 0.6 to 1.2 V, depending on the layer, so only the mean of many is a prediction. A state's shares are as the DFT code divides it among the atoms, and another division would give other shares.", "zero_of_the_shifts": "The blank only adds HfO₂ to HfO₂, which should shift nothing, yet its vacuum step lies 0.26 ± 0.05 V from that of the stack with no layer, for an unknown cause. So the zero of these shifts is unsure by about that much, and those from the blank were mostly more negative than the measured ones. This layer's mean shift is negative from the blank and positive from the stack with no layer, so the calculation doesn't show which way it moves a threshold.", "threshold_shift_of_all_cells_V": {"mean": -0.053, "standard_error": 0.064, "cells": 125, "mean_from_the_stack_with_no_layer": 0.201}, "r2SCAN": {"vacuum_step_hafnia_less_silica_eV": -1.422, "slab_gap_eV": 3.522, "highest_filled_state_shares": {"O": 0.95, "Si": 0.0, "Hf": 0.05, "Ga": 0.0, "Nb": 0.0}, "lowest_empty_state_shares": {"O": 0.32, "Si": 0.01, "Hf": 0.03, "Ga": 0.0, "Nb": 0.63}, "threshold_shift_V": -0.44, "largest_force_left_eV_per_angstrom": 0.08, "dopants": {"Ga": {"effective_coordination_number": 3.92, "oxygen_bond_angstrom": 1.832, "share_of_its_oxygens_on_Si": 0.14, "share_of_its_oxygens_on_Hf": 0.43}, "Nb": {"effective_coordination_number": 4.49, "oxygen_bond_angstrom": 1.904, "share_of_its_oxygens_on_Si": 0.38, "share_of_its_oxygens_on_Hf": 0.38}}, "Si_O_Si_bridges": 42, "oxygens_on_one_Si": 12, "O_O_bonds": 0}, "structure_from_the_learned_potentials": {"cell_angstrom": [10.5, 10.5, 29.0], "elements": "O O O O Si O Si O O O O O Si O O Si Si Si O Si Si O O O Si O Si O O Si O O O Si O O O O O Si Si O O Si O O O O O Si Si O O O O O O Si Si O Si O O O Si Si O O Si O O Si O Hf Hf O O O O O O O O O O O O Hf O O Hf Hf O O O Hf Hf O O Hf O Hf Hf O Hf Hf Hf Hf O O Hf O Hf O O O O O O O O O O Hf O O O O Hf Hf Hf Hf O O O O Hf O Hf O O Hf O O O O O O O O Ga O O Nb O Nb Nb O Nb Ga O O O Nb Nb O O O O O", "tags": "01001111001000010100011011110001001000001110110010001011111100011010110121211222221112211222122211121112112111222212111121112122211212222221211111111111111111111111111111", "positions_angstrom": [[7.958, 3.794, 7.446], [6.264, 8.833, 9.87], [5.118, 6.359, 5.146], [9.864, 5.05, 5.895], [2.864, 9.781, 9.293], [0.741, 2.886, 9.547], [3.532, 4.283, 10.869], [9.414, 1.186, 12.689], [9.252, 0.925, 7.597], [0.346, 1.408, 5.464], [4.803, 3.376, 11.363], [6.62, 9.999, 7.46], [1.799, 3.466, 8.408], [5.679, 4.941, 7.234], [5.818, 0.955, 5.287], [1.276, 8.298, 11.394], [1.825, 1.175, 6.142], [6.923, 9.877, 10.953], [1.164, 7.209, 6.353], [4.845, 2.131, 5.837], [5.746, 4.946, 5.602], [6.52, 3.416, 9.473], [7.187, 2.337, 11.838], [1.703, 10.051, 6.147], [0.979, 1.401, 10.145], [4.035, 8.962, 13.026], [7.364, 6.446, 11.506], [7.0, 4.892, 11.502], [5.318, 7.782, 7.475], [0.31, 5.913, 6.927], [3.46, 8.271, 5.801], [2.447, 4.024, 12.035], [8.858, 8.914, 8.626], [5.643, 9.071, 8.409], [5.827, 10.499, 12.01], [2.117, 8.838, 8.226], [7.311, 4.863, 5.137], [4.976, 3.59, 5.085], [1.847, 2.175, 7.43], [2.095, 8.552, 6.627], [9.436, 7.502, 9.27], [0.467, 9.403, 12.3], [7.723, 0.392, 9.946], [9.296, 1.217, 5.968], [2.055, 7.21, 12.308], [3.092, 3.859, 9.333], [4.357, 10.012, 8.727], [9.771, 6.56, 7.952], [8.263, 6.811, 10.193], [6.4, 3.652, 7.918], [5.002, 7.804, 5.875], [8.697, 2.614, 5.392], [0.228, 7.724, 10.265], [8.28, 0.032, 5.418], [10.282, 0.355, 9.841], [6.016, 7.28, 11.838], [3.956, 5.848, 10.876], [8.973, 0.029, 8.938], [8.174, 2.133, 13.098], [2.607, 8.971, 10.67], [6.719, 10.214, 5.822], [3.318, 1.574, 5.564], [5.481, 2.404, 7.348], [1.251, 1.37, 11.741], [0.378, 0.468, 12.766], [8.514, 4.124, 5.949], [2.315, 0.767, 9.485], [6.064, 8.851, 5.198], [6.377, 3.489, 11.058], [7.484, 1.304, 14.324], [1.253, 4.799, 7.659], [5.18, 10.003, 13.457], [6.239, 2.395, 22.091], [8.776, 9.45, 19.781], [7.704, 2.392, 23.483], [0.681, 3.298, 14.213], [7.236, 1.933, 16.939], [0.986, 5.895, 22.094], [0.986, 9.4, 22.091], [0.989, 2.398, 22.1], [8.962, 9.408, 21.893], [3.75, 7.649, 23.85], [4.428, 10.18, 17.727], [9.86, 1.258, 16.317], [2.056, 9.075, 18.986], [6.556, 4.14, 23.913], [3.713, 9.409, 21.894], [1.009, 0.45, 18.638], [0.078, 2.336, 18.658], [3.748, 4.147, 23.86], [5.126, 7.643, 22.384], [7.708, 5.892, 23.482], [5.093, 7.492, 16.393], [1.311, 7.648, 23.903], [8.964, 2.396, 21.901], [5.12, 0.645, 22.383], [8.93, 2.266, 19.837], [2.959, 2.499, 15.109], [2.086, 1.025, 16.94], [10.37, 0.648, 22.385], [7.836, 0.67, 19.517], [6.905, 7.658, 17.146], [3.922, 9.614, 19.576], [6.561, 7.643, 23.909], [3.74, 5.765, 19.712], [4.082, 1.143, 16.438], [7.709, 9.397, 23.48], [4.059, 2.403, 19.743], [6.938, 5.816, 18.084], [2.639, 0.925, 19.661], [2.458, 5.895, 23.48], [6.236, 9.394, 22.094], [2.457, 2.396, 23.488], [8.996, 4.147, 23.857], [5.011, 4.2, 20.242], [1.304, 0.645, 23.912], [8.213, 4.35, 16.25], [4.804, 2.59, 17.778], [9.979, 7.614, 20.25], [7.768, 7.035, 15.401], [8.995, 0.644, 23.858], [9.064, 9.535, 14.684], [7.742, 3.779, 19.212], [8.512, 5.892, 19.605], [6.553, 0.645, 23.909], [10.272, 0.509, 20.324], [3.746, 0.648, 23.856], [1.308, 4.149, 23.915], [10.373, 7.648, 22.381], [6.611, 3.81, 17.488], [0.73, 7.628, 18.485], [10.372, 4.145, 22.389], [4.559, 7.644, 20.026], [8.963, 5.898, 21.897], [9.0, 7.649, 23.85], [3.716, 5.893, 21.897], [2.457, 9.4, 23.478], [3.713, 2.4, 21.902], [5.12, 4.142, 22.388], [2.567, 3.766, 19.558], [6.237, 5.891, 22.098], [0.836, 4.292, 18.77], [5.06, 0.672, 20.301], [9.997, 4.249, 20.302], [6.359, 9.09, 14.184], [9.903, 5.89, 18.242], [0.98, 0.618, 14.262], [8.008, 9.151, 11.961], [0.946, 3.913, 16.78], [5.641, 4.61, 15.77], [2.451, 3.768, 13.785], [2.653, 5.209, 14.995], [8.478, 3.653, 13.605], [8.133, 0.618, 15.995], [7.672, 7.878, 19.129], [1.004, 2.065, 15.516], [8.013, 8.437, 13.752], [10.2, 5.761, 14.726], [4.313, 5.845, 15.908], [1.072, 5.545, 15.898], [3.933, 5.467, 17.699], [7.47, 9.602, 16.883], [4.498, 6.294, 13.841], [4.057, 7.149, 12.337], [8.498, 5.223, 14.69], [10.109, 9.424, 18.232], [1.813, 6.158, 19.392], [4.737, 0.492, 14.65], [8.281, 6.578, 12.915], [1.398, 7.093, 16.73]]}, "structure_after_r2SCAN": {"cell_angstrom": [10.5, 10.5, 29.0], "elements": "O O O O Si O Si O O O O O Si O O Si Si Si O Si Si O O O Si O Si O O Si O O O Si O O O O O Si Si O O Si O O O O O Si Si O O O O O O Si Si O Si O O O Si Si O O Si O O Si O Hf Hf O O O O O O O O O O O O Hf O O Hf Hf O O O Hf Hf O O Hf O Hf Hf O Hf Hf Hf Hf O O Hf O Hf O O O O O O O O O O Hf O O O O Hf Hf Hf Hf O O O O Hf O Hf O O Hf O O O O O O O O Ga O O Nb O Nb Nb O Nb Ga O O O Nb Nb O O O O O", "tags": "01001111001000010100011011110001001000001110110010001011111100011010110121211222221112211222122211121112112111222212111121112122211212222221211111111111111111111111111111", "positions_angstrom": [[7.958, 3.794, 7.446], [6.287, 8.818, 9.844], [5.118, 6.359, 5.146], [9.864, 5.05, 5.895], [2.866, 9.781, 9.287], [0.761, 2.886, 9.56], [3.538, 4.286, 10.786], [9.399, 1.135, 12.557], [9.252, 0.925, 7.597], [0.346, 1.408, 5.464], [4.769, 3.368, 11.349], [6.62, 9.999, 7.46], [1.799, 3.466, 8.408], [5.679, 4.941, 7.234], [5.818, 0.955, 5.287], [1.267, 8.258, 11.352], [1.825, 1.175, 6.142], [6.938, 9.875, 10.909], [1.164, 7.209, 6.353], [4.845, 2.131, 5.837], [5.746, 4.946, 5.602], [6.507, 3.417, 9.467], [7.136, 2.294, 11.791], [1.703, 10.051, 6.147], [0.996, 1.392, 10.136], [4.037, 8.906, 12.967], [7.339, 6.421, 11.441], [6.954, 4.872, 11.503], [5.318, 7.782, 7.475], [0.31, 5.913, 6.927], [3.46, 8.271, 5.801], [2.392, 4.052, 11.889], [8.858, 8.914, 8.626], [5.643, 9.071, 8.409], [5.806, 10.484, 11.924], [2.117, 8.838, 8.226], [7.311, 4.863, 5.137], [4.976, 3.59, 5.085], [1.847, 2.175, 7.43], [2.095, 8.552, 6.627], [9.416, 7.492, 9.254], [0.447, 9.349, 12.251], [7.73, 0.405, 9.916], [9.296, 1.217, 5.968], [2.042, 7.152, 12.24], [3.134, 3.838, 9.258], [4.357, 10.012, 8.727], [9.771, 6.56, 7.952], [8.227, 6.774, 10.124], [6.4, 3.652, 7.918], [5.002, 7.804, 5.875], [8.697, 2.614, 5.392], [0.211, 7.686, 10.239], [8.28, 0.032, 5.418], [10.305, 0.342, 9.82], [6.009, 7.273, 11.784], [3.98, 5.846, 10.75], [8.986, 0.026, 8.93], [8.172, 2.08, 13.003], [2.597, 8.959, 10.654], [6.719, 10.214, 5.822], [3.318, 1.574, 5.564], [5.481, 2.404, 7.348], [1.281, 1.321, 11.727], [0.354, 0.413, 12.701], [8.514, 4.124, 5.949], [2.331, 0.77, 9.47], [6.064, 8.851, 5.198], [6.342, 3.469, 11.045], [7.502, 1.253, 14.235], [1.253, 4.799, 7.659], [5.173, 9.971, 13.36], [6.036, 2.325, 21.88], [8.602, 9.384, 19.563], [7.501, 2.322, 23.273], [0.637, 3.208, 14.034], [7.211, 1.876, 16.83], [0.783, 5.825, 21.884], [0.783, 9.33, 21.88], [0.786, 2.328, 21.89], [8.759, 9.338, 21.683], [3.547, 7.579, 23.639], [4.292, 10.094, 17.531], [9.821, 1.158, 16.246], [1.889, 9.026, 18.77], [6.353, 4.07, 23.702], [3.51, 9.339, 21.684], [0.84, 0.388, 18.429], [-0.062, 2.295, 18.49], [3.545, 4.077, 23.65], [4.923, 7.573, 22.174], [7.506, 5.822, 23.272], [4.982, 7.412, 16.183], [1.108, 7.578, 23.692], [8.761, 2.326, 21.691], [4.917, 0.575, 22.172], [8.765, 2.203, 19.626], [2.888, 2.449, 14.951], [2.006, 1.02, 16.795], [10.167, 0.578, 22.175], [7.67, 0.607, 19.336], [6.766, 7.591, 16.979], [3.748, 9.547, 19.37], [6.358, 7.573, 23.698], [3.576, 5.693, 19.514], [3.99, 1.095, 16.276], [7.506, 9.327, 23.269], [3.887, 2.334, 19.548], [6.82, 5.748, 17.874], [2.462, 0.854, 19.469], [2.255, 5.825, 23.269], [6.033, 9.324, 21.884], [2.254, 2.326, 23.278], [8.793, 4.077, 23.646], [4.838, 4.124, 20.048], [1.102, 0.575, 23.702], [8.131, 4.294, 16.083], [4.71, 2.504, 17.606], [9.808, 7.546, 20.042], [7.706, 6.984, 15.274], [8.792, 0.574, 23.648], [9.074, 9.467, 14.626], [7.578, 3.727, 19.051], [8.365, 5.833, 19.412], [6.35, 0.575, 23.698], [10.101, 0.436, 20.109], [3.544, 0.578, 23.646], [1.105, 4.079, 23.704], [10.17, 7.578, 22.171], [6.507, 3.741, 17.3], [0.579, 7.572, 18.286], [10.169, 4.075, 22.178], [4.385, 7.576, 19.826], [8.76, 5.828, 21.687], [8.798, 7.579, 23.64], [3.513, 5.823, 21.686], [2.254, 9.33, 23.268], [3.51, 2.33, 21.692], [4.918, 4.072, 22.178], [2.414, 3.711, 19.342], [6.034, 5.821, 21.887], [0.679, 4.245, 18.589], [4.88, 0.604, 20.096], [9.829, 4.196, 20.102], [6.372, 9.112, 14.104], [9.752, 5.836, 18.035], [0.91, 0.54, 14.209], [8.01, 9.143, 11.906], [0.84, 3.87, 16.601], [5.541, 4.488, 15.581], [2.393, 3.692, 13.617], [2.571, 5.149, 14.821], [8.505, 3.594, 13.478], [8.088, 0.531, 15.905], [7.481, 7.8, 18.978], [0.921, 2.035, 15.403], [8.01, 8.393, 13.684], [10.148, 5.713, 14.564], [4.229, 5.745, 15.727], [1.01, 5.505, 15.729], [3.817, 5.385, 17.513], [7.384, 9.53, 16.783], [4.473, 6.166, 13.682], [4.04, 7.112, 12.24], [8.452, 5.172, 14.536], [9.944, 9.348, 18.024], [1.656, 6.104, 19.199], [4.72, 0.497, 14.508], [8.289, 6.56, 12.808], [1.3, 7.055, 16.55]]}, "run_times": ["melt and quench of 2 cells with the learned potential PET-MAD, 64 runs (170 atoms): 2,083 to 6,668 s each on 4 vCPUs (AMD EPYC, Intel Xeon).", "r²SCAN relaxation, 128 runs (170 atoms): 102 to 1,479 s each on 16 vCPUs (AMD EPYC, Intel Xeon).", "HSE06 single point, 4 runs (170 atoms): 487 to 857 s each on 16 vCPUs (AMD EPYC, Intel Xeon)."]}